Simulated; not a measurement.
{"formula": "Ti2AuGa3", "space_group": "Imm2", "property": "relaxed structure and formation energy", "method": {"name": "r²SCAN", "program": "our DFT code", "known_error": "On alloys and other crystals with few anions or none in our tests, it missed measured formation enthalpies by 0.05 eV per atom and volumes by 1.5% on average. Its competing phases and elements may have used any of our builds. Put on one zero, their energies agreed within 0.13 meV per atom in nine of ten, but about one magnetic run in fifty ended in another state."}, "notes": ["The values with spin–orbit coupling rest on a further run, with no atom moved. All the others leave it out. In our tests on six compounds, our DFT code and VASP differed by 0.01 eV per atom on average in the coupling's effect on the formation energy.", "The hull is built from a list of measured and predicted phases of these elements, in the same method. Most of those were relaxed by a learned potential and then loosely by DFT, which in a few left the potential's cell as it was.", "In our tests the cohesive energies of 22 transition metals missed by 0.4 eV per atom on average, and a compound carries its elements' errors in proportion.", "The states at the Fermi level are averaged over about 0.1 eV.", "A label such as Ga1 counts that element's sites, in the structure's order.", "The formation energy is relative to ω-Ti (lower in r²SCAN than its usual form), fcc Au and α-Ga.", "Our list of phases has no other structure of this formula, so none was compared."], "values": {"formation_energy_eV_per_atom": -0.431, "energy_above_hull_meV_per_atom": 56, "cohesive_energy_eV_per_atom": 3.98, "band_gap_eV": 0.0, "states_at_fermi_level_per_eV_per_atom": 0.31, "unenhanced_sommerfeld_coefficient_mJ_per_K2_per_mol_of_atoms": 0.74, "density_g_per_cm3": 8.75, "volume_Å3_per_atom": 15.87, "magnetic_order": "none", "formation_energy_with_spin_orbit_eV_per_atom": -0.445, "band_gap_with_spin_orbit_eV": 0.0, "states_at_fermi_level_with_spin_orbit_per_eV_per_atom": 0.31, "dimensions_of_bonding": 3, "is_polar": true, "nearest_neighbours_Å": {"Ga–Ga": 2.48, "Au–Ga": 2.5, "Ti–Ga": 2.86}, "neighbours": {"Ti": "9 Ga at 2.86 to 2.92 Å, 3 Au (1 at 2.89 and 2 at 2.90 Å) and 2 Ti at 2.91 and 2.98 Å", "Au": "5 Ga (1 at 2.50, 2 at 2.51 and 2 at 2.94 Å) and 6 Ti (2 at 2.89 and 4 at 2.90 Å)", "Ga1": "4 Ga (2 at 2.48 and 2 at 2.94 Å), 1 Au at 2.50 Å and 6 Ti (2 at 2.86 and 4 at 2.92 Å)", "Ga2": "3 Ga (2 at 2.48 and 1 at 2.49 Å), 6 Ti (2 at 2.89 and 4 at 2.90 Å) and 2 Au at 2.94 Å", "Ga3": "3 Ga (1 at 2.49 and 2 at 2.94 Å), 2 Au at 2.51 Å and 6 Ti (4 at 2.89 and 2 at 2.91 Å)"}, "lowest_mixture_of_other_formulas": [{"formula": "TiGa2", "space_group": "I4_1/amd", "share_of_atoms": 0.5, "formation_energy_eV_per_atom": -0.483, "structure_is_from": "the Materials Project"}, {"formula": "TiAuGa", "space_group": "P6_3mc", "share_of_atoms": 0.5, "formation_energy_eV_per_atom": -0.489, "structure_is_from": "our own calculations"}], "energy_above_that_mixture_meV_per_atom": 56}, "structure": {"cell": {"a": 4.337, "b": 5.881, "c": 7.464}, "sites": [["Ti", "4d", 0, 0.2471, 0], ["Au", "2a", 0, 0, 0.335], ["Ga", "2a", 0, 0, 0.6702], ["Ga", "2b", 0, 0.5, 0.3319], ["Ga", "2b", 0, 0.5, 0.6653]], "relaxed_in": "r²SCAN", "before_relaxation": {"source": "a guess, made by putting other elements into a known structure and scaling its cell", "space_group": "Cm", "cell": {"a": 9.775, "b": 4.06, "c": 6.427, "beta": 130.91}, "sites": [["Ti", "2a", 0, 0, 0], ["Ti", "2a", 0.0923, 0, 0.597], ["Au", "2a", 0.3789, 0, 0.1916], ["Ga", "2a", 0.3853, 0, 0.5961], ["Ga", "2a", 0.6928, 0, 0.4138], ["Ga", "2a", 0.7177, 0, 0.011]]}}, "notes_on_the_results": {"notes": ["DFT reaches this structure both by itself and after a learned potential has taken the relaxation's first steps. No distortion of lower symmetry was looked for, except any that an order of spins or orbitals brings, so the crystal may be unstable against one.", "The crystal's relaxation began in space group Cm with 6 atoms in the primitive cell, and ended within 0.03 Å of the higher symmetry of space group Imm2.", "No lower state came from starting with parallel or opposed spins."]}, "run_times": {"relaxation_and_ground_state": ["The learned potential PET-MAD, first guess at the structure, which DFT may not use (6 atoms): 12 s on 4 vCPUs (AMD EPYC).", "Our DFT code, r²SCAN single point, 8 runs (6 atoms): from 9 s (320 k-points, light settings) to 27 s (320 k-points, spin-polarised, light settings) on 4 vCPUs (AMD EPYC), summing to 2.2 min.", "Our DFT code, r²SCAN single point, 4 runs (12 atoms, spin-polarised, light settings): from 14 s (160 k-points) to 24 s (180 k-points) on 16 vCPUs (AMD EPYC), summing to 77 s.", "Our DFT code, r²SCAN relaxation, 3 runs (6 atoms): from 10 s (400 k-points, 6 steps) to 22 s (972 k-points, 5 steps) on 16 vCPUs (AMD EPYC), summing to 43 s.", "Our DFT code, r²SCAN relaxation, 2 runs (6 atoms): 10 s (144 k-points, 2 steps) and 32 s (180 k-points, 8 steps) on 4 vCPUs (AMD EPYC).", "Our DFT code, r²SCAN single point with band energies (6 atoms, 480 k-points, bands at 578 k-points): 15 s on 16 vCPUs (AMD EPYC).", "Our DFT code, r²SCAN single point with density of states (6 atoms, 192 k-points, 1,536-point k-mesh for the density of states): 9 s on 16 vCPUs (AMD EPYC).", "Our DFT code, r²SCAN+SOC single point with density of states (6 atoms, 192 k-points, 1,536-point k-mesh for the density of states): 30 s on 16 vCPUs (AMD EPYC).", "Together these used 59 vCPU-minutes."]}}